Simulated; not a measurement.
{"reaction": "Sn(NH2)3(NMe2) → Sn(NH2)3 + NMe2", "what": "Loss of NMe2 from triamido(dimethylamido)tin as a radical, in the gas", "ligands": {"NH2": "amido", "NMe2": "dimethylamido"}, "about": "Each species is calculated as one uncharged molecule in vacuum, in its lowest form found, whatever its form in a real solid, liquid or vapour. Molecules are chosen to fill series, and some have never been made.", "series": ["Loss of NMe2 from M(NH2)3(NMe2) as a radical, in the gas", "Loss of X from Sn(NH2)3X as a radical, in the gas", "Loss of NMe2 from Sn(NMe2)Z3 as a radical, in the gas", "Loss of NMe2 from Sn(NMe2)ₙ(NH2)₄₋ₙ as a radical, in the gas"], "method": {"program": "The DFT code, in Gaussian basis sets, with all electrons and scalar relativity (X2C).", "structures": "Shapes, conformers and spins were searched with the learned potential OrbMol-v2. The lowest few of each spin were then relaxed in PBE0-D3(BJ), which also gave the harmonic vibrations. That used x2c-TZVPPall on C and H, and the energies' basis on other atoms.", "energies": "Single points on those structures, each with a search for lower electronic states, in x2c-TZVPPall (quadruple zeta from K on) with added diffuse functions, and with no counterpoise correction. Open shells are unrestricted, and so is a singlet where that lowers it. Each species has the spin that is lowest in ωB97M-V, which is the main method. ωB97M(2) is a double hybrid.", "CCSD(T)": "On restricted Hartree–Fock orbitals, in x2c-TZVPPall, plus MP2's change on going to x2c-QZVPPall with added diffuse functions. Hf to Hg instead have cc-pwCVTZ-PP and cc-pwCVQZ-PP, with core potentials. The valence is correlated, with any shells just under it, and the rest is frozen. It isn't extrapolated to a complete basis.", "thermal_terms": "An ideal gas at 1 bar, of rigid rotors with PBE0-D3(BJ)'s unscaled harmonic vibrations. The entropy of modes under about 100 cm⁻¹ is damped by Grimme's formula. Only one conformer counts, so entropies and free energies of floppy molecules are rough. All the methods share these terms, and the spin–orbit shift.", "charges_and_bond_orders": "Intrinsic charges and spin populations come from the DFT code's own form of intrinsic atomic orbitals, and bond orders are Wiberg–Mayer indices in similar orbitals.", "spin_orbit_coupling": "Its shift is that of self-consistent two-component PBE0, in a triple-zeta basis with spin–orbit core potentials on heavy atoms. A light degenerate radical has its first-order lowering instead, and a free F, Cl or Br atom has its hydride's shift plus that lowering (an atom's from the DFT code's built-in PBE atom)."}, "check_against_measurements": "This reaction counts as unchecked, as the check had too few cases like it. On 36 measured main-group bond enthalpies (nearly all to H, halogens or alkyls, and none of them to Ga or In), ωB97M-V is off by a mean of 10 kJ/mol (3.1%), and passes the marks that were set beforehand.", "check_of_the_search": "Of 139 random reactions that were searched again, with 2.5 times the effort and other random starts, 0 of 263 species and 2 of 32 saddles came out over 4 kJ/mol lower. The largest fall in a barrier was 41 kJ/mol (13%). The reaction enthalpies moved by a mean of 0.1 kJ/mol (0.04%). That leaves out 1 whose repeat hadn't ended.", "products_less_reactants": {"enthalpy_at_298_K_kJ_per_mol": {"ωB97M-V": 245.3, "PBE0-D3(BJ)": 227.1, "r²SCAN-D4": 205.9, "ωB97M(2)": 256.1, "CCSD(T)": 256.5}, "agreement": "The 5 values agree on its sign. They span 51 kJ/mol, or 21% of ωB97M-V's.", "its_parts_kJ_per_mol": {"ωB97M-V electronic energy": 258.0, "spin–orbit shift": -0.2, "PBE0-D3(BJ) zero-point energy": -14.2, "heating to 298 K": 1.8}, "PBE0-D3(BJ)_entropy_at_298_K_J_per_mol_K": 186, "ωB97M-V_Gibbs_energy_at_1_bar_kJ_per_mol": {"298 K": 190, "500 K": 151, "700 K": 114}, "D3(BJ)_dispersion's_part_of_PBE0's_value_kJ_per_mol": 13.4}, "the_broken_bond_in_PBE0-D3(BJ)": {"ligand": "NMe2", "distances_Å": {"Sn–N": 2.017}, "bond_order": 0.78, "relaxed_force_constant_N_per_m": 271, "ligand's_intrinsic_charge_e": -0.38, "ligand's_Bader_charge_e": -0.54, "electronic_energy_to_part_the_unrelaxed_fragments_kJ_per_mol": 264, "their_relaxation_afterwards_kJ_per_mol": {"the rest": -24, "the ligand": -2}}, "ceilings_on_the_rate": {"method": "A rough ceiling, as no path was searched: the equilibrium constant, times the rate at which the two products would rejoin if every collision of hard spheres 5 Å across did so, and at most kT/h. A barrier to rejoining, a change of spin or the need to line up makes the real rate lower, perhaps by powers of ten. It's the forward rate alone, in the high-pressure limit, so a small molecule at a reactor's pressure can be far slower, and a surface far faster. The rates aren't checked against measurements, and an error of 10 kJ/mol changes one 8-fold at 300 °C. The methods share their entropies, whose error can be tenfold too, and isn't in the spread.", "200 °C": {"log10_of_the_rate_per_s": {"ωB97M-V": -7.5, "PBE0-D3(BJ)": -5.5, "r²SCAN-D4": -3.1, "ωB97M(2)": -8.7, "CCSD(T)": -8.7}, "spread_across_methods_in_powers_of_ten": 5.6, "in_ωB97M-V": {"set_by": "the products' parting", "ΔH_kJ_per_mol": 244, "log10_of_the_prefactor_of_exp(−ΔH/RT)_per_s": 19.4}}, "300 °C": {"log10_of_the_rate_per_s": {"ωB97M-V": -2.8, "PBE0-D3(BJ)": -1.1, "r²SCAN-D4": 0.8, "ωB97M(2)": -3.7, "CCSD(T)": -3.8}, "spread_across_methods_in_powers_of_ten": 4.6, "in_ωB97M-V": {"set_by": "the products' parting", "ΔH_kJ_per_mol": 243, "log10_of_the_prefactor_of_exp(−ΔH/RT)_per_s": 19.4}}, "400 °C": {"log10_of_the_rate_per_s": {"ωB97M-V": 0.5, "PBE0-D3(BJ)": 1.9, "r²SCAN-D4": 3.6, "ωB97M(2)": -0.3, "CCSD(T)": -0.3}, "spread_across_methods_in_powers_of_ten": 3.9, "in_ωB97M-V": {"set_by": "the products' parting", "ΔH_kJ_per_mol": 242, "log10_of_the_prefactor_of_exp(−ΔH/RT)_per_s": 19.3}}}, "species": [{"species": "Sn(NH2)3(NMe2)", "name": "triamido(dimethylamido)tin", "formula": "C2H12N4Sn", "spin": "singlet", "starts_relaxed": {"by the learned potential": 44, "by DFT, until clearly higher": 3}, "in_PBE0-D3(BJ)": {"bonds_to_the_centre": [{"ligand": "NH2", "count": 3, "distances_Å": {"Sn–N": 2.026}, "bond_order": 0.82, "relaxed_force_constant_N_per_m": 261, "ligand's_intrinsic_charge_e": -0.39}, {"ligand": "NMe2", "count": 1, "distances_Å": {"Sn–N": 2.017}, "bond_order": 0.78, "relaxed_force_constant_N_per_m": 271, "ligand's_intrinsic_charge_e": -0.38}], "angles_degrees": {"N–Sn–N": [103, 123, 124]}, "centre's_charge_e": {"intrinsic": 1.53, "Bader": 2.16}, "dipole_moment_D": 0.64, "highest_filled_level_eV": -5.96, "orbital_gap_eV": 5.2, "zero_point_energy_kJ_per_mol": 414.6, "entropy_at_298_K_J_per_mol_K": 453, "strongest_harmonic_infrared_bands_[cm⁻¹,km/mol]": [[526, 338], [544, 160], [996, 99], [2952, 225], [3011, 124]], "atoms_Å": "Sn 0.000 0.000 0.000; N 0.040 -0.747 1.883; H -0.107 -0.047 2.598; H -0.625 -1.493 2.038; N 0.241 -1.654 -1.142; H 0.354 -1.462 -2.128; H 1.014 -2.235 -0.847; N 1.345 1.510 0.093; H 1.542 1.943 -0.799; H 2.225 1.236 0.508; C -2.016 2.191 -0.345; N -1.627 0.880 -0.805; C -2.756 0.063 -1.179; H -2.711 2.159 0.510; H -2.522 2.742 -1.149; H -1.141 2.771 -0.046; H -2.427 -0.929 -1.495; H -3.294 0.519 -2.020; H -3.484 -0.065 -0.362"}}, {"species": "Sn(NH2)3", "name": "triamidotin", "formula": "H6N3Sn", "spin": "doublet", "⟨S²⟩_in_ωB97M-V": 0.758, "starts_relaxed": {"by the learned potential": 32, "by DFT, until clearly higher": 1}, "in_PBE0-D3(BJ)": {"bonds_to_the_centre": [{"ligand": "NH2", "count": 3, "distances_Å": {"Sn–N": 2.049}, "bond_order": 0.9, "relaxed_force_constant_N_per_m": 229, "ligand's_intrinsic_charge_e": -0.35}], "angles_degrees": {"N–Sn–N": [102]}, "centre's_charge_e": {"intrinsic": 1.05, "Bader": 1.49}, "centre's_intrinsic_spin_population": 0.5, "dipole_moment_D": 2.13, "highest_filled_level_eV": -5.59, "orbital_gap_eV": 2.64, "zero_point_energy_kJ_per_mol": 197.7, "entropy_at_298_K_J_per_mol_K": 360, "strongest_harmonic_infrared_bands_[cm⁻¹,km/mol]": [[522, 143], [538, 77], [616, 84], [624, 161], [1552, 78]], "atoms_Å": "Sn 0.000 0.000 0.000; N 0.830 1.448 -1.190; H 1.823 1.349 -1.354; H 0.374 1.498 -2.094; N -0.260 0.990 1.775; H 0.408 1.744 1.884; H -0.202 0.408 2.600; N -1.914 -0.113 -0.720; H -2.598 -0.089 0.028; H -2.112 -0.926 -1.289"}}, {"species": "NMe2", "name": "dimethylaminyl radical", "formula": "C2H6N", "smiles": "C[N]C", "spin": "doublet", "⟨S²⟩_in_ωB97M-V": 0.754}], "run_times": ["search over shapes, conformers and spins, with the learned potential OrbMol-v2, 3 runs (9 to 19 atoms): 11 to 224 s each on 4 vCPUs (AMD EPYC).", "PBE0-D3(BJ) relaxations and vibrations, in the DFT code (19 atoms): 317 s on 8 vCPUs (AMD EPYC).", "single points in four functionals, with PBE0's charges and bond orders, in the DFT code (19 atoms): 96 s on 8 vCPUs (AMD EPYC).", "PBE0-D3(BJ) relaxations and vibrations, in the DFT code, 2 runs (9 to 10 atoms): 16 to 126 s each on 4 vCPUs (AMD EPYC).", "single points in four functionals, with PBE0's charges and bond orders, in the DFT code, 2 runs (9 to 10 atoms): 31 to 78 s each on 4 vCPUs (AMD EPYC).", "PBE0 single points without and with spin–orbit coupling, in the DFT code (19 atoms): 11 s on 8 vCPUs (AMD EPYC).", "CCSD(T) in a triple-zeta basis, and MP2 in a quadruple-zeta one, in the DFT code, 2 runs (10 to 19 atoms): 93 to 288 s each on 16 vCPUs (AMD EPYC).", "PBE0 single points without and with spin–orbit coupling, in the DFT code, 2 runs (9 to 10 atoms): 23 to 50 s each on 4 vCPUs (AMD EPYC).", "CCSD(T) in a triple-zeta basis, and MP2 in a quadruple-zeta one, in the DFT code (9 atoms): 28 s on 8 vCPUs (AMD EPYC).", "PBE0-D3(BJ) single points of the two unrelaxed fragments, in the DFT code (10 atoms): 7 s on 4 vCPUs (AMD EPYC)."]}